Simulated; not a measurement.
{"formula": "C2H8MnN10", "space_group": "P2_1", "property": "band gap", "method": {"name": "HSE06, without phonons or spin–orbit coupling", "program": "dft", "known_error": "We have no test on such salts of divalent manganese, and in our tests on ten ionic halides without moments, to which it gave 4 to 6 eV, HSE06 was 1.1 to 2.6 eV narrower than the measured band gap."}, "notes": ["Whether the gap is direct is judged in the zone of the magnetic cell, which is twice as large as the crystal's primitive cell and folds its bands.", "Excitations within a partly filled d shell can absorb light far below this gap.", "The remaining notes are on the crystal's structure and ground state.", "r²SCAN makes azides too stable beside N₂. So an azide can seem stable though the real one would release energy by giving off N₂.", "r²SCAN+rVV10 can choose the wrong magnetic order, or give one to a crystal that really has none."], "caution": "The crystal's structure or ground state is in some doubt; see the notes after the results.", "structure": {"cell": {"a": 6.088, "b": 9.895, "c": 6.912, "beta": 93.94}, "sites": [["Mn", "2a", 0.0899, 0.001, 0.2579], ["C", "2a", 0.3766, 0.4044, 0.273], ["C", "2a", 0.5002, 0.1338, 0.8166], ["N", "2a", 0.0268, 0.1224, 0.5105], ["N", "2a", 0.0261, 0.174, 0.0684], ["N", "2a", 0.059, 0.728, 0.4773], ["N", "2a", 0.0705, 0.7731, 0.9691], ["N", "2a", 0.1487, 0.832, 0.4635], ["N", "2a", 0.1669, 0.8736, 0.0121], ["N", "2a", 0.2495, 0.4352, 0.7818], ["N", "2a", 0.4058, 0.4915, 0.733], ["N", "2a", 0.4358, 0.9991, 0.739], ["N", "2a", 0.4382, 0.0495, 0.3146], ["H", "2a", 0.2495, 0.4527, 0.3527], ["H", "2a", 0.3123, 0.3817, 0.126], ["H", "2a", 0.3216, 0.9559, 0.8257], ["H", "2a", 0.359, 0.0113, 0.6036], ["H", "2a", 0.3523, 0.1927, 0.8342], ["H", "2a", 0.3981, 0.6839, 0.2852], ["H", "2a", 0.4072, 0.6204, 0.0447], ["H", "2a", 0.4356, 0.3124, 0.3458]], "relaxed_in": "r²SCAN+rVV10", "starting_structure": "a measured one from the Crystallography Open Database"}, "values": {"band_gap_eV": 4.22, "gap_type": "indirect", "least_direct_gap_eV": 4.29}, "ground_state": {"method": "r²SCAN+rVV10", "program": "dft", "energy_above_hull_meV_per_atom": 297, "band_gap_eV": 2.8, "magnetic_order": "antiferromagnetic"}, "notes_on_the_results": {"notes": ["The remaining notes are on the crystal's structure and ground state.", "Its volume ends 7% smaller than in the measured structure from which it began."]}, "run_times": {"this_property": ["HSE06 single point with band energies (84 atoms, 12 k-points, bands at 6 k-points, spin-polarised): 2.7 min on 32 vCPUs (AMD EPYC)."]}}